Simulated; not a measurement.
{"formula": "Mn3O4", "space_group": "I4_1/amd", "property": "magnetic ordering temperature, exchange couplings and magnons", "method": {"name": "r²SCAN linear response, with a classical Monte Carlo", "program": "The DFT code and UppASD 6.0.2"}, "notes": ["These values belong to the calculated collinear order, which may well not be the real one, and another order would have others.", "The spins are turned slightly, with all the electrons free to relax, and the energy is mapped on E = −Σ J e·e over pairs of unit vectors, so a positive J favours parallel spins.", "The response leaves out the U with which the crystal was relaxed.", "The model leaves out anisotropy, which can hold a collinear order against a small gain.", "The Curie–Weiss temperature is much rougher than an ordering temperature, and can have the wrong sign where couplings compete.", "A coupling's neighbours are the number of such pairs that an atom of its first site has, on average.", "An element's sites are numbered as they come in the structure.", "The remaining notes are on the crystal's structure and ground state.", "In our tests on oxides, the gap in r²SCAN with a U missed measured ones by 0.5 eV on average, and was about as often too wide as too narrow.", "r²SCAN+U can choose the wrong magnetic order, or give one to a crystal that really has none."], "caution": "Some of these results are doubtful; see the notes after them.", "values": {"neel_temperature_K": null, "mean_field_temperature_K": null, "curie_weiss_temperature_K": -397, "model_keeps_the_order": false, "magnon_bandwidth_meV": null, "mean_spins_with_what_they_induce_μB": {"Mn1": 4.8, "Mn2": 3.94}, "chief_couplings": [{"pair": "Mn2–Mn2", "distance_Å": 2.89, "neighbours": 2, "spins": "opposed", "J_meV": -23.6}, {"pair": "Mn2–Mn2", "distance_Å": 3.13, "neighbours": 4, "spins": "half opposed", "J_meV": {"from": -4.1, "to": -3.0}}, {"pair": "Mn1–Mn2", "distance_Å": 3.44, "neighbours": 8, "spins": "half opposed", "J_meV": {"from": -9.1, "to": -5.5}}, {"pair": "Mn1–Mn2", "distance_Å": 3.84, "neighbours": 4, "spins": "half opposed", "J_meV": -9.2}, {"pair": "Mn1–Mn2", "distance_Å": 5.34, "neighbours": 8, "spins": "half opposed", "J_meV": 0.4}, {"pair": "Mn1–Mn1", "distance_Å": 3.74, "neighbours": 4, "spins": "opposed", "J_meV": -2.0}]}, "measured": ["The measured magnetic order is ferrimagnetic, at low temperature (quoted by Byrum et al., arXiv:1603.00843, 2016).", "The measured Curie temperature is 42 K, by magnetisation and heat capacity, on a single crystal (Byrum et al., arXiv:1603.00843, 2016).", "The measured Weiss temperature is −663 K, fitted between 500 and 600 K, from the magnetic susceptibility, on a polycrystal (Kemei et al., arXiv:1407.2299, 2014).", "A real order can be non-collinear, or repeat over a longer distance than any of the few arrangements that are calculated.", "A measured Weiss temperature is the intercept of a fit, and depends on the range that is fitted and on the crystal field as well as on the exchange.", "Measured: Curie-Weiss temperature -530 K.", "Measured: Curie-Weiss temperature -663 K (fitted between 500 and 600 K, from the magnetic susceptibility, on a polycrystal)."], "structure": {"origin_choice": 2, "cell": {"a": 5.78, "c": 9.48}, "sites": [["Mn", "4a", 0, 0.75, 0.125], ["Mn", "8d", 0, 0, 0.5], ["O", "16h", 0, 0.0277, 0.258]], "relaxed_in": "r²SCAN+U (U = 1.7 eV on Mn)", "starting_structure": "a measured one from the Crystallography Open Database"}, "ground_state": {"method": "r²SCAN+U", "program": "dft", "energy_above_hull_meV_per_atom": 0, "magnetic_order": "antiferromagnetic"}, "notes_on_the_results": {"notes": ["In this calculation it is an insulator. The moment on O (0.11 μB) counts as induced, and not as a spin. Induced moments are by Hirshfeld's partitioning.", "All of one atom's couplings add up to: Mn1 +19.3, Mn2 +53.6 meV. In such a sum each counts as positive where it favours this order. The model fades them out between 7 and 14 Å, and each sum is of the faded ones, though the chief couplings are given whole. Pairs that the crystal's symmetry relates have different couplings in this order, which no Heisenberg model on a rigid lattice would give. One cause may be that the order strains the cell, so that the pairs' lengths differ from those listed by up to 0.04 Å. The couplings are therefore averaged, and then add up to: Mn1 +7.81, Mn2 +46.5 meV. In the model, parallel spins lie 69 meV per spin above this order, with the structure held.", "Cooled in UppASD, the model ends in a spiral or canted state, 4.1 meV per spin below this order. That gain is 19.6% of the cooled state's energy. In that state the Mn1–Mn2 pairs at 3.44 Å that are parallel in this order have a mean cosine of −0.42, and the Mn1–Mn2 pairs at 3.84 Å that are parallel in this order have a mean cosine of −0.42. That is for the averaged couplings. With those that were calculated, a small turn lowers this order's energy.", "In a classical Monte Carlo (UppASD) the cooled state orders at 30 K, against 190 K in mean field. Since that state isn't the collinear order that was calculated, neither of its temperatures is given as a value. Couplings from small turns may not hold so far from the calculated order, so they suggest only that turning some spins would lower it.", "The response is on a k-mesh of 125 points, with a smearing of 0.05 eV.", "With the same couplings, quantum spins that all had one S would have mean-field and Curie–Weiss temperatures (S + 1)/S times as large as these classical ones. But the model's moments differ in size, and if the real spins do too, no such factor holds.", "For Cr, Mn, Fe and Ni, r²SCAN's couplings are usually too strong (judging by Alaei et al., arXiv:2504.15764). Classical spins order too low, which partly hides that in the temperature.", "The remaining notes are on the crystal's structure and ground state.", "In its magnetic order, a distortion strains the crystal by up to 0.4% and shifts atoms by up to 0.02 Å, which is averaged out in the structure that is given."]}, "run_times": {"this_property": ["r²SCAN single point (14 atoms, 5×5×5 k-mesh, spin-polarised, light settings): 28 s on 4 vCPUs (AMD EPYC).", "r²SCAN single point with exchange couplings (14 atoms, 5×5×5 k-mesh, spin-polarised): 6.4 min on 16 vCPUs (Intel Xeon).", "UppASD, classical Heisenberg Monte Carlo temperature scan with the model's ground state (6 spins and 1,310 couplings per cell, supercells of some thousands of spins): 4.5 min on 2 vCPUs (AMD EPYC).", "Together these used 1.9 vCPU-hours."]}}